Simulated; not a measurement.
{"property": "binding energies and charge levels of a defect pair", "host": "monoclinic ZrO₂", "formula": "ZrO2", "space_group": "P2_1/c", "defect": "Hf on a site of Zr next to Y on a site of Zr", "symbol": "Hf_Zr–Y_Zr", "method": "The defects' values and the gaps are calculated by DFT, and not measured. The main ones are the hybrid HSE06's, with PBE0's and r²SCAN's beside them where those were obtained. The program is the DFT code, a plane-wave PAW code, at 420 eV, with one mean-value k-point in each supercell. In every functional the cell is held at r²SCAN's lattice, and the host's sites and the distances between them are r²SCAN's. At each charge r²SCAN relaxed many starts in the small cell (sites, bonds made or broken, spins and random moves), and the best of those in the main cell. HSE06 then relaxed the best few at the charges that might be stable, with further starts where a carrier might settle on one atom. PBE0, whose gap is wider, relaxed HSE06's lowest states again. Charged cells have Kumagai and Oba's correction (Phys. Rev. B 89, 195205), by our own code, with the static permittivity. Band edges are the perfect crystal's in the same functional, a hybrid's from a coarse mesh plus r²SCAN's change to a fine one, and they aren't shifted to the measured gap. As a check of the size, r²SCAN's lowest structures were relaxed again in the large cell. There is no spin–orbit coupling, dispersion term or vibrational energy. Each run's spin is collinear and fixed. Open shells with no net spin were tried only on dangling bonds in a covalent crystal, or where some moments had turned over by themselves. Holes on separate anions were mostly tried only with parallel spins, so their net spin is undecided.", "known_error": "Against 60 measured levels of pairs, most of them in Si and none a deep one in an oxide, this method's HSE06 missed by 0.09 eV on average and by at most 0.42, so close levels or spins may be in the wrong order, and 14 of the 60 came out metastable or at or beyond a band's edge. Against 18 measured binding energies HSE06 missed by 0.21 eV on average and by at most 0.74, nearly always binding too strongly. Other functionals' values weren't checked against measurements. Levels in wide-gap oxides and nitrides are probably less sure, since they move with the share of exact exchange. The large cell moved about 95% of r²SCAN's levels and bindings by 0.09 eV or less, though it tends to move a layered host's further. Searching 61 defects again, with three times the random moves, found a lower state in HSE06 for 5 of them, by 0.2 to 0.5 eV, and at 7 of 183 stable charges.", "definitions": "The two parts are nearest neighbours of their kinds of site, and an interstitial lies beside its partner or on an atom beside it. A binding energy is the separate parts' energy less the pair's, so it's positive where they attract. At a fixed charge the parts share it in the cheapest way that their counted states allow, which may leave a hole (h⁺) or an electron (e⁻) to the crystal. At a given Fermi level each has its own stable charge, and electrons come and go at that level. A neutral defect is the lowest of its neutral state and its charged ones with their carriers given to the crystal, at the band's edge or self-trapped. Each charge has the lowest sites, shape and spin that were found for it, so a level may join states on unlike sites. Levels are thermodynamic. Stable charges, structures and unlabelled values are HSE06's. A level at or just beyond an edge is of a localised state, and may lie inside the real gap, above all where HSE06's is too narrow. Another functional's values are for the same charges, from its own valence band, and may lie outside its own gap. They're left out where no such state was obtained in it, or its lowest isn't counted. A state isn't counted if a carrier has over 30% of its weight spread on the far half of the atoms, so shallow, hydrogen-like levels are missing, and such a donor or acceptor shows as charged across the gap. Nor is one in which the host breaks down at an extreme charge, by joining its anions with more holes than the parts bring or by further atoms leaving their sites, though most that have a milder charge's shape do count, as do most pairs with v_O at +2. Such states weren't searched in full. A state's energy is its cell's less the perfect cell's, with its electrons exchanged at the valence band's top and no reservoir for its atoms. Its nearest atoms are in Å from its middle. An atom's moment is the spin in its share of the cell, which can be a neighbour's dangling bond's. A small v is a vacancy.", "notes_with_values_in_HSE06_unless_they_name_another_method": ["Some of these results are doubtful; see the notes after them."], "band_gap_eV": {"HSE06": 5.21, "PBE0": 5.97, "r2SCAN": 4.16}, "binding_energies": {"at_fixed_charge": [{"reaction": "Hf_Zr(0) + Y_Zr(+1) → Hf_Zr–Y_Zr(+1)", "doubt": "Undecided, since in HSE06 it would move by -1.0 eV with the rearranged states that aren't counted.", "binding_eV": {"HSE06": 0.01, "PBE0": 0.01}}, {"reaction": "Hf_Zr(0) + Y_Zr(0) → Hf_Zr–Y_Zr(0)", "binding_eV": {"HSE06": 0.01, "PBE0": 0.01}}, {"reaction": "Hf_Zr(0) + Y_Zr(-1) → Hf_Zr–Y_Zr(-1)", "binding_eV": {"HSE06": 0.01, "PBE0": 0.01, "r2SCAN": 0.01, "r2SCAN_in_the_large_cell": 0.01}}], "by_fermi_level_in_HSE06": [{"fermi_level": "the host's own trapped hole's", "reaction": "Hf_Zr(0) + Y_Zr(+1) → Hf_Zr–Y_Zr(+1)", "doubt": "Undecided, since in HSE06 it would move by -1.0 eV with the rearranged states that aren't counted.", "binding_eV": {"HSE06": 0.01}}, {"fermi_level": "mid-gap", "reaction": "Hf_Zr(0) + Y_Zr(-1) → Hf_Zr–Y_Zr(-1)", "binding_eV": {"HSE06": 0.01}}, {"fermi_level": "the conduction band's bottom", "reaction": "Hf_Zr(0) + Y_Zr(-1) → Hf_Zr–Y_Zr(-1)", "binding_eV": {"HSE06": 0.01}}], "between_neutral_defects_in_HSE06": {"binding_eV": {"HSE06": 0.01}, "with_their_carriers_in_the_crystal": []}, "further_apart_in_r2SCAN": {"charge": -1, "about": "Some pairings beyond nearest neighbours, on the nearest pair's kinds of site, each relaxed once at its spin, with no search. A negative energy means that it's bound more strongly.", "pairings": [{"sites_apart_Å": 4.56, "energy_above_the_nearest_pair_eV": {"r2SCAN": 0.01}}]}}, "stable_charges_in_HSE06": [1, 0, -1], "charge_transition_levels": [{"transition": "(+1/0)", "above_valence_band_eV": {"HSE06": 0.3, "PBE0": 0.68}, "below_conduction_band_in_HSE06_eV": 4.91}, {"transition": "(0/-1)", "above_valence_band_eV": {"HSE06": 0.48, "PBE0": 0.86}, "below_conduction_band_in_HSE06_eV": 4.73}], "parts_alone": {"Hf_Zr": {"stable_charges_in_HSE06": [0], "charge_transition_levels": []}, "Y_Zr": {"stable_charges_in_HSE06": [1, 0, -1], "charge_transition_levels": [{"transition": "(+1/0)", "above_valence_band_eV": {"HSE06": 0.31, "PBE0": 0.68}, "below_conduction_band_in_HSE06_eV": 4.9}, {"transition": "(0/-1)", "above_valence_band_eV": {"HSE06": 0.48, "PBE0": 0.86}, "below_conduction_band_in_HSE06_eV": 4.73}]}}, "states": [{"method": "HSE06", "charge": 1, "stable_for_fermi_levels_eV": [0.0, 0.3], "net_spin_μB": 2, "structure": "One Hf lies on a 7-fold site of Zr, with 7 O at 2.05 to 2.26 Å. One Y lies on a 7-fold site of Zr, with 7 O at 2.17 to 2.37 Å. Those two atoms are 3.50 Å apart. Its largest moments, in μB, are 0.83 on O, 0.53 on O and 0.49 on O.", "energy_eV": {"HSE06": -11198.017}, "of_which_Kumagai_Oba_correction_eV": 0.127, "nearest_atoms": ["Hf -1.33 -0.19 1.12", "Y 1.33 0.19 -1.12", "O -2.52 -1.68 1.86", "O -3.04 0.92 0.82", "O 0.16 -1.37 0.16", "O -2.08 -0.84 -0.78", "O -0.66 1.29 2.56", "O 2.62 1.78 -1.83", "O 0.61 -1.33 -2.57", "O -0.21 1.42 0.00", "O -0.18 -1.24 2.76", "O 3.04 -1.14 -0.46", "O 0.19 1.34 -2.78", "O 2.29 1.03 0.87", "O 2.56 -1.50 1.72"], "next_state_found": {"method": "HSE06", "higher_by_eV": {"HSE06": 0.11}, "net_spin_μB": 2, "structure": "One Hf lies on a 7-fold site of Zr, with 7 O at 2.05 to 2.25 Å. One Y lies on a 7-fold site of Zr, with 7 O at 2.17 to 2.37 Å. Those two atoms are 3.46 Å apart. Its largest moments, in μB, are 0.83 on O and 0.79 on O."}}, {"method": "HSE06", "charge": 0, "stable_for_fermi_levels_eV": [0.3, 0.48], "net_spin_μB": 1, "structure": "One Hf lies on a 7-fold site of Zr, with 7 O at 2.06 to 2.24 Å. One Y lies on a 7-fold site of Zr, with 7 O at 2.17 to 2.37 Å. Those two atoms are 3.97 Å apart. Its largest moments, in μB, are 0.82 on O.", "energy_eV": {"HSE06": -11197.716}, "of_which_Kumagai_Oba_correction_eV": 0, "nearest_atoms": ["Hf -0.21 -1.50 1.29", "Y 0.21 1.50 -1.29", "O -1.42 -2.98 2.03", "O -1.92 -0.37 0.98", "O -0.98 -2.17 -0.59", "O 0.44 0.00 2.71", "O 1.35 -2.64 0.32", "O -1.01 3.16 -0.61", "O -1.63 0.39 -1.72", "O 0.94 -0.02 0.15", "O 0.91 -2.54 2.93", "O 1.78 2.74 -2.42", "O 1.37 -0.05 -2.59", "O 1.38 2.65 0.36", "O -0.67 2.30 -3.35"], "next_state_found": {"method": "HSE06", "higher_by_eV": {"HSE06": 0.1}, "net_spin_μB": 1, "structure": "One Hf lies on a 7-fold site of Zr, with 7 O at 2.07 to 2.26 Å. One Y lies on a 7-fold site of Zr, with 7 O at 2.18 to 2.34 Å. Those two atoms are 4.02 Å apart. Its largest moments, in μB, are 0.54 on O and 0.41 on O."}}, {"method": "HSE06", "charge": -1, "stable_for_fermi_levels_eV": [0.48, 5.21], "net_spin_μB": 0, "structure": "One Hf lies on a 7-fold site of Zr, with 7 O at 2.07 to 2.24 Å. One Y lies on a 7-fold site of Zr, with 7 O at 2.18 to 2.35 Å. Those two atoms are 4.01 Å apart.", "energy_eV": {"HSE06": -11197.236}, "of_which_Kumagai_Oba_correction_eV": 0.012, "nearest_atoms": ["Hf -0.21 -1.51 1.31", "Y 0.21 1.51 -1.31", "O -1.43 -3.00 2.05", "O -1.93 -0.39 1.01", "O -0.99 -2.19 -0.57", "O 0.44 -0.02 2.73", "O 1.34 -2.66 0.34", "O -1.62 0.38 -1.67", "O -1.02 3.14 -0.54", "O 0.94 -0.03 0.17", "O 0.90 -2.54 2.96", "O -0.60 2.24 -3.30", "O 1.85 2.71 -2.36", "O 1.39 -0.09 -2.57", "O 1.38 2.63 0.39"]}], "search": {"charges_tried": [-3, -2, -1, 0, 1, 2], "r2SCAN_relaxations_in_the_small_cell": 279, "r2SCAN_relaxations_in_the_main_cell": 13, "HSE06_relaxations": 18}, "host_crystal": {"lattice": "relaxed in r²SCAN", "primitive_cell_Å": ["5.1540 0.0000 -0.0098", "0.0000 5.2256 0.0000", "-0.8618 0.0000 5.2606"], "atoms_Å": ["Zr 0.9036 0.2201 1.5249", "Zr 3.3885 5.0055 3.7259", "Zr 3.8195 2.8328 1.0956", "Zr 0.4727 2.3927 4.1552", "O -0.1904 3.8812 2.7459", "O 4.4826 1.3444 2.5049", "O 4.0516 1.2684 5.1352", "O 0.2405 3.9572 0.1156", "O 1.6574 0.8734 3.4432", "O 2.6348 4.3522 1.8076", "O 2.2039 3.4861 4.4379", "O 2.0883 1.7394 0.8129"], "static_permittivity_in_r2SCAN_xx_yy_zz": [22.5, 21.0, 16.8], "supercells": {"small": {"atoms": 72, "nearest_image_Å": 9.6}, "main": {"atoms": 144, "nearest_image_Å": 12.5, "matrix": [[-1, -2, -1], [1, -2, 1], [-2, 1, 1]], "k_point": [0.23, -0.23, 0.208]}, "large": {"atoms": 288, "nearest_image_Å": 16}}}, "notes_on_the_results": {"notes_with_values_in_HSE06_unless_they_name_another_method": ["Y_Zr(+1) has a state in which atoms of the host have joined or left their sites to take the further holes, which isn't counted. It would lie under the less positive charges for a Fermi level below 0.91 eV. The state that is given lies 1.03 eV above it.", "Y_Zr(+2) has a state in which atoms of the host have joined or left their sites to take the further holes, which isn't counted. It would lie under the less positive charges for a Fermi level below 0.67 eV.", "In HSE06 the host traps a hole by itself, 0.17 eV from the band's edge, so a further one that a defect holds no more than 0.05 eV deeper isn't counted."]}, "run_times": ["search of many r²SCAN relaxations, four at a time, in the small cell, 8 runs (72 atoms): 405 to 1,540 s each on 16 vCPUs (AMD EPYC).", "r²SCAN relaxation, in the main cell, 15 runs: 39 to 289 s each on 8 vCPUs (AMD EPYC).", "HSE06 band edges, in the primitive cell (12 atoms): 15 s on 32 vCPUs (AMD EPYC).", "r²SCAN band edges, in the primitive cell, 2 runs (12 atoms): 4 to 33 s each on 32 vCPUs (AMD EPYC).", "HSE06 relaxation, in the main cell, 19 runs: 6 to 39 s each on one H100.", "r²SCAN relaxation, in the large cell, 3 runs: 4 to 9 s each on one H100.", "PBE0 relaxation, in the main cell, 5 runs: 6 to 18 s each on one H100.", "PBE0 band edges, in the primitive cell (12 atoms): 13 s on 32 vCPUs (AMD EPYC)."]}